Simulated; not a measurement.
{"material": "TiSe on 3C-SiC(110)", "family": "contacts to silicon carbide", "design": {"semiconductor": "3C-SiC", "face": "(110)", "contact": "TiSe"}, "name": "TiSe on 3C-SiC(110)", "semiconductor": "3C-SiC", "semiconductor_face": "(110)", "contact": "TiSe", "contact_structure": "relaxed from COD 1538229", "contact_space_group": "Pnma", "spin": "none, so any magnetic order is left out", "terminating_element": null, "segregated_element": null, "method": "Periodic cells of alternating semiconductor and contact, each with two interfaces and its own orientation of the contact, which takes the strain. The learned potential PET-MAD chose each cell's endings and arrangement. Our DFT code then relaxed all but the semiconductor's middle in r²SCAN (PAW, 480 eV). A barrier joins r²SCAN's Fermi level to the bulk's HSE06 band edges through the electrostatic potential in that middle, with spin–orbit coupling in the valence edge. It and the interface energy are means of the cell's two interfaces. The interface energy is against the bulk semiconductor and the strained contact, whose strain energy is the learned potential's, at the chemical potentials given, which are in the middle of any range that is left free, and against the pure element for any added atoms. That with no reservoir has each cell at the potentials that favour it least, of those that the two crystals allow. A relaxation has settled once its forces are under 0.12 eV/Å and the next step promises under 0.03 eV, or once they are under 0.35 eV/Å and two steps have gained under 0.03 eV.", "check_against_measurements": {"summary": "This method failed its comparison with measurements on such contacts. Against 8 published barriers of cleanly laid or reacted contacts on bare 6H-SiC, it was 0.39 eV off (root mean square), and 0.18 eV too high on average. Seven more, on oxygen-covered 3C-SiC, were 0.71 eV too low. Over all 15, the difference between two contacts was 0.51 eV off, which is worse than the 0.41 eV of predicting none, and had the right sign in only 12 of 23 pairs that differ by 0.2 eV or more. Most compounds, and interface energies, are unchecked. The calculated gaps are 0.11 to 0.14 eV under the measured ones in Hara's thesis (Kyoto University). So these values are this method's, and aren't known to be a real contact's.", "properties": {}}, "notes": ["every interface is clean and at 0 K; the search lets the outer 3 to 4 Å of each crystal mix, which for a reactive metal can take up most or all of the contact, as that may be only 11 Å thick", "the search is short and can miss the lowest arrangement, and the barriers have no image lowering or band bending", "the k-mesh is shifted to leave out the zone's centre, so states at a band's very edge aren't sampled; a negative barrier means that the Fermi level lies in the band, and its size is rough", "VASP supplied the band edges' small steps from the k-mesh to the true extrema, and the spin–orbit shift"], "electron_barrier_eV": 0.48, "hole_barrier_eV": 1.74, "hse06_band_gap_eV": 2.22, "interface_energy_J_per_m2": 2.53, "interface_energy_with_no_reservoir_J_per_m2": 2.84, "values_are": "means over the cells", "cells_without_a_result": 0, "barrier_standard_error_eV": 0.19, "barrier_standard_error_is": "from the 0.27 eV by which such a contact's cells usually scatter", "chemical_potentials_against_the_elements_eV": {"Si": -0.36, "C": -0.36, "Ti": -1.27, "Se": -1.27}, "cells": [{"contact_face": "(100)", "contact_strains_percent": [6.0, -2.9], "area_angstrom2": 67.0, "formula": "C60Se30Si60Ti34", "electron_barrier_eV": 0.63, "hole_barrier_eV": 1.59, "interface_energy_J_per_m2": 2.44, "k_mesh": [4, 4, 1], "largest_force_eV_per_angstrom": 0.076, "relaxation_settled": true, "thickest_mixed_layer_angstrom": 0.0, "contact_atoms": 64, "contact_atoms_over_3.6_angstrom_from_the_semiconductors": 47, "structure_from_the_learned_potential": {"lattice_angstrom": [[-6.157, 4.354, 0.0], [-3.079, -8.707, 0.0], [1.738, 2.917, 36.316]], "species": ["Ti", "Ti", "Ti", "Ti", "Ti", "Ti", "Se", "Se", "Se", "Se", "Se", "Se", "Ti", "Ti", "Ti", "Ti", "C", "C", "Si", "C", "Si", "C", "Si", "C", "Si", "Si", "Si", "C", "Si", "C", "Si", "C", "C", "Si", "Si", "C", "Si", "C", "Si", "C", "Si", "C", "Si", "C", "Si", "C", "Si", "C", "Si", "C", "Si", "C", "Si", "C", "Si", "C", "Si", "C", "Si", "C", "Si", "C", "Si", "C", "Si", "C", "Si", "C", "Si", "C", "Si", "C", "Si", "C", "Si", "C", "Si", "C", "Si", "C", "Si", "C", "Si", "C", "Si", "C", "Si", "C", "Si", "C", "Si", "C", "Si", "C", "Si", "C", "Si", "C", "Si", "C", "Si", "C", "Si", "C", "Si", "C", "Si", "C", "Si", "C", "Si", "C", "Si", "C", "Si", "C", "C", "Si", "C", "Si", "C", "C", "Si", "C", "Si", "Si", "Si", "C", "Si", "Si", "C", "Si", "Si", "C", "C", "C", "Ti", "Ti", "Ti", "Ti", "Ti", "Ti", "Se", "Se", "Se", "Se", "Se", "Se", "Ti", "Ti", "Ti", "Ti", "Ti", "Ti", "Se", "Se", "Se", "Se", "Se", "Se", "Ti", "Ti", "Ti", "Ti", "Ti", "Ti", "Se", "Se", "Se", "Se", "Se", "Se", "Ti", "Ti", "Ti", "Ti", "Ti", "Ti", "Se", "Se", "Se", "Se", "Se", "Se"], "cartesian_positions_angstrom": [[-3.331, -0.46, -13.332], [-6.578, -1.956, -13.339], [-3.375, -7.741, -13.323], [-3.03, -4.853, -13.325], [-6.065, 1.01, -13.232], [-6.14, -6.315, -13.23], [-4.296, -2.614, -12.136], [-7.344, -4.018, -11.934], [-1.134, -1.098, -11.914], [-7.362, -0.325, -11.512], [-4.258, -6.207, -11.505], [-4.227, 0.988, -11.435], [-3.147, -1.204, -10.346], [-6.156, -2.345, -10.302], [-3.395, -4.103, -10.145], [-3.005, -8.266, -10.121], [-6.163, 3.29, -8.56], [-6.17, -1.258, -8.518], [-1.567, -2.161, -8.502], [-6.097, -5.454, -8.505], [-4.57, -6.521, -8.465], [-3.105, -5.359, -8.467], [-7.832, -2.186, -8.43], [-3.078, -1.017, -8.376], [-4.547, -2.191, -8.345], [-4.583, 2.416, -8.31], [-6.167, -0.048, -7.035], [-4.639, 1.087, -6.997], [-6.146, -4.361, -6.969], [-1.53, -3.279, -6.972], [-3.095, -8.711, -6.939], [-4.609, -7.612, -6.905], [-7.712, -3.296, -6.905], [-3.071, -4.357, -6.918], [-3.07, 0.043, -6.91], [-4.599, -3.295, -6.862], [-4.618, -2.164, -5.368], [-6.163, -5.443, -5.4], [-4.627, 2.179, -5.387], [-6.155, -1.078, -5.42], [-1.538, -2.186, -5.402], [-3.067, -5.444, -5.381], [-4.613, -6.519, -5.378], [-3.078, -1.079, -5.384], [-7.692, -2.181, -5.384], [-6.165, 3.256, -5.399], [-3.079, 0.0, -3.848], [-4.618, -3.265, -3.848], [-6.157, -4.354, -3.848], [-4.618, 1.088, -3.848], [0.0, 0.0, -3.848], [-1.539, -3.265, -3.848], [-3.079, -4.354, -3.848], [-1.539, 1.088, -3.848], [-6.157, 0.0, -3.848], [-7.696, -3.265, -3.848], [-4.618, -6.531, -2.309], [-3.079, -1.088, -2.309], [-4.618, -2.177, -2.309], [-6.157, -5.442, -2.309], [-7.696, -2.177, -2.309], [-6.157, 3.265, -2.309], [-1.539, -2.177, -2.309], [-3.079, -5.442, -2.309], [-4.618, 2.177, -2.309], [-6.157, -1.088, -2.309], [-3.079, -4.354, -0.77], [-1.539, 1.088, -0.77], [-3.079, 0.0, -0.77], [-4.618, -3.265, -0.77], [-6.157, 0.0, -0.77], [-7.696, -3.265, -0.77], [0.0, 0.0, -0.77], [-1.539, -3.265, -0.77], [-6.157, -4.354, -0.77], [-4.618, 1.088, -0.77], [-1.539, -2.177, 0.77], [-3.079, -5.442, 0.77], [-4.618, -6.531, 0.77], [-3.079, -1.088, 0.77], [-4.618, 2.177, 0.77], [-6.157, -1.088, 0.77], [-7.696, -2.177, 0.77], [-6.157, 3.265, 0.77], [-4.618, -2.177, 0.77], [-6.157, -5.442, 0.77], [0.0, 0.0, 2.309], [-1.539, -3.265, 2.309], [-3.079, -4.354, 2.309], [-1.539, 1.088, 2.309], [-6.157, -4.354, 2.309], [-4.618, 1.088, 2.309], [-6.157, 0.0, 2.309], [-7.696, -3.265, 2.309], [-3.079, 0.0, 2.309], [-4.618, -3.265, 2.309], [-7.696, -2.177, 3.848], [-6.157, 3.265, 3.848], [-1.539, -2.177, 3.848], [-3.079, -5.442, 3.848], [-4.618, -2.177, 3.848], [-6.157, -5.442, 3.848], [-4.618, 2.177, 3.848], [-6.157, -1.088, 3.848], [-4.618, -6.531, 3.848], [-3.079, -1.088, 3.848], [-6.167, -0.002, 5.386], [-7.697, -3.267, 5.417], [-0.0, -0.003, 5.392], [-1.543, -3.265, 5.402], [-3.076, 0.01, 5.38], [-4.612, -3.261, 5.387], [-6.154, -4.345, 5.377], [-4.623, 1.089, 5.392], [-3.073, -4.359, 5.386], [-1.535, 1.087, 5.386], [-6.142, -5.463, 6.89], [-4.611, -2.143, 6.917], [-3.072, -1.077, 6.916], [-4.614, -6.54, 6.932], [-6.173, -1.108, 6.924], [-3.07, -5.471, 6.926], [-4.616, 2.184, 6.938], [-6.17, 3.254, 6.93], [-1.549, -2.182, 6.96], [-7.696, -2.228, 7.02], [-6.187, 0.067, 8.38], [-4.611, -3.198, 8.404], [-3.101, -4.314, 8.387], [-6.072, -4.354, 8.39], [-4.599, 1.091, 8.444], [-3.014, 0.01, 8.459], [-0.096, 0.002, 8.487], [-4.629, -7.531, 8.5], [-1.563, -3.223, 8.532], [-7.691, -3.376, 8.561], [-1.24, -1.8, 10.243], [-4.747, -6.279, 10.252], [-7.681, -0.441, 10.367], [-7.6, -4.461, 10.396], [-4.49, -3.406, 10.404], [-4.783, 0.847, 10.406], [-2.497, 0.359, 11.638], [-2.59, -6.832, 11.676], [-5.565, -1.227, 11.705], [-2.507, -3.213, 12.076], [-5.616, 2.59, 12.116], [-5.656, -4.758, 12.228], [-4.33, 0.246, 13.488], [-1.668, -1.19, 13.499], [-7.456, -1.183, 13.498], [-4.419, -6.98, 13.511], [-7.863, -4.07, 13.519], [-4.711, -2.698, 13.563], [-3.534, 2.329, 14.874], [-6.584, 0.885, 14.833], [-3.51, -4.913, 14.851], [-0.457, 0.17, 15.328], [-3.507, -1.291, 15.332], [-6.604, -2.731, 15.329], [-4.748, -6.274, 16.662], [-4.761, 0.975, 16.669], [-7.809, -0.468, 16.66], [-1.281, -1.921, 16.68], [-4.379, -3.37, 16.684], [-7.464, -4.81, 16.686], [-2.53, 0.369, 18.039], [-5.602, -1.091, 18.04], [-2.531, -6.897, 18.034], [-5.605, 2.542, 18.493], [-2.528, -3.265, 18.477], [-5.608, -4.727, 18.487], [-4.382, -6.986, 19.851], [-4.367, 0.274, 19.849], [-7.458, -1.198, 19.835], [-1.677, -1.186, 19.864], [-4.756, -2.665, 19.853], [-7.81, -4.098, 19.862], [-3.523, 2.356, 21.235], [-6.617, 0.894, 21.146], [-3.515, -4.884, 21.184], [-0.415, 0.163, 21.662], [-3.533, -1.327, 21.641], [-6.588, -2.742, 21.675]]}, "structure_relaxed_in_r2scan": {"lattice_angstrom": [[-6.157, 4.354, 0.0], [-3.079, -8.707, 0.0], [1.72, 2.923, 36.372]], "species": ["Ti", "Ti", "Ti", "Ti", "Ti", "Ti", "Se", "Se", "Se", "Se", "Se", "Se", "Ti", "Ti", "Ti", "Ti", "C", "C", "Si", "C", "Si", "C", "Si", "C", "Si", "Si", "Si", "C", "Si", "C", "Si", "C", "C", "Si", "Si", "C", "Si", "C", "Si", "C", "Si", "C", "Si", "C", "Si", "C", "Si", "C", "Si", "C", "Si", "C", "Si", "C", "Si", "C", "Si", "C", "Si", "C", "Si", "C", "Si", "C", "Si", "C", "Si", "C", "Si", "C", "Si", "C", "Si", "C", "Si", "C", "Si", "C", "Si", "C", "Si", "C", "Si", "C", "Si", "C", "Si", "C", "Si", "C", "Si", "C", "Si", "C", "Si", "C", "Si", "C", "Si", "C", "Si", "C", "Si", "C", "Si", "C", "Si", "C", "Si", "C", "Si", "C", "Si", "C", "Si", "C", "C", "Si", "C", "Si", "C", "C", "Si", "C", "Si", "Si", "Si", "C", "Si", "Si", "C", "Si", "Si", "C", "C", "C", "Ti", "Ti", "Ti", "Ti", "Ti", "Ti", "Se", "Se", "Se", "Se", "Se", "Se", "Ti", "Ti", "Ti", "Ti", "Ti", "Ti", "Se", "Se", "Se", "Se", "Se", "Se", "Ti", "Ti", "Ti", "Ti", "Ti", "Ti", "Se", "Se", "Se", "Se", "Se", "Se", "Ti", "Ti", "Ti", "Ti", "Ti", "Ti", "Se", "Se", "Se", "Se", "Se", "Se"], "cartesian_positions_angstrom": [[-3.312, -0.49, -13.336], [-6.545, -1.983, -13.349], [-3.387, -7.754, -13.314], [-2.982, -4.855, -13.318], [-6.051, 0.96, -13.259], [-6.123, -6.324, -13.246], [-4.278, -2.636, -12.062], [-7.374, -4.024, -11.934], [-1.156, -1.084, -11.885], [-7.298, -0.387, -11.514], [-4.251, -6.202, -11.516], [-4.215, 1.002, -11.453], [-3.145, -1.18, -10.328], [-6.151, -2.521, -10.249], [-3.314, -4.119, -10.158], [-3.036, -8.242, -10.088], [-6.175, 3.294, -8.56], [-6.152, -1.279, -8.537], [-1.573, -2.165, -8.497], [-6.11, -5.43, -8.523], [-4.57, -6.531, -8.494], [-3.105, -5.339, -8.476], [-7.837, -2.178, -8.428], [-3.082, -1.02, -8.36], [-4.533, -2.192, -8.331], [-4.591, 2.418, -8.318], [-6.168, -0.056, -7.035], [-4.644, 1.093, -7.001], [-6.148, -4.357, -6.971], [-1.527, -3.285, -6.959], [-3.1, -8.701, -6.937], [-4.614, -7.599, -6.904], [-7.715, -3.285, -6.901], [-3.071, -4.355, -6.913], [-3.068, 0.055, -6.907], [-4.597, -3.298, -6.854], [-4.617, -2.166, -5.367], [-6.164, -5.44, -5.398], [-4.63, 2.185, -5.39], [-6.155, -1.08, -5.417], [-1.538, -2.183, -5.4], [-3.067, -5.445, -5.377], [-4.615, -6.518, -5.378], [-3.08, -1.076, -5.385], [-7.692, -2.181, -5.381], [-6.167, 3.261, -5.397], [-3.079, 0.0, -3.848], [-4.618, -3.265, -3.848], [-6.157, -4.354, -3.848], [-4.618, 1.088, -3.848], [0.0, 0.0, -3.848], [-1.539, -3.265, -3.848], [-3.079, -4.354, -3.848], [-1.539, 1.088, -3.848], [-6.157, 0.0, -3.848], [-7.696, -3.265, -3.848], [-4.618, -6.531, -2.309], [-3.079, -1.088, -2.309], [-4.618, -2.177, -2.309], [-6.157, -5.442, -2.309], [-7.696, -2.177, -2.309], [-6.157, 3.265, -2.309], [-1.539, -2.177, -2.309], [-3.079, -5.442, -2.309], [-4.618, 2.177, -2.309], [-6.157, -1.088, -2.309], [-3.079, -4.354, -0.77], [-1.539, 1.088, -0.77], [-3.079, 0.0, -0.77], [-4.618, -3.265, -0.77], [-6.157, 0.0, -0.77], [-7.696, -3.265, -0.77], [0.0, 0.0, -0.77], [-1.539, -3.265, -0.77], [-6.157, -4.354, -0.77], [-4.618, 1.088, -0.77], [-1.539, -2.177, 0.77], [-3.079, -5.442, 0.77], [-4.618, -6.531, 0.77], [-3.079, -1.088, 0.77], [-4.618, 2.177, 0.77], [-6.157, -1.088, 0.77], [-7.696, -2.177, 0.77], [-6.157, 3.265, 0.77], [-4.618, -2.177, 0.77], [-6.157, -5.442, 0.77], [0.0, 0.0, 2.309], [-1.539, -3.265, 2.309], [-3.079, -4.354, 2.309], [-1.539, 1.088, 2.309], [-6.157, -4.354, 2.309], [-4.618, 1.088, 2.309], [-6.157, 0.0, 2.309], [-7.696, -3.265, 2.309], [-3.079, 0.0, 2.309], [-4.618, -3.265, 2.309], [-7.696, -2.177, 3.848], [-6.157, 3.265, 3.848], [-1.539, -2.177, 3.848], [-3.079, -5.442, 3.848], [-4.618, -2.177, 3.848], [-6.157, -5.442, 3.848], [-4.618, 2.177, 3.848], [-6.157, -1.088, 3.848], [-4.618, -6.531, 3.848], [-3.079, -1.088, 3.848], [-6.164, 0.001, 5.383], [-7.699, -3.267, 5.411], [-0.0, -0.006, 5.394], [-1.54, -3.266, 5.4], [-3.076, 0.011, 5.381], [-4.612, -3.261, 5.381], [-6.157, -4.345, 5.377], [-4.623, 1.093, 5.394], [-3.071, -4.355, 5.378], [-1.534, 1.089, 5.386], [-6.148, -5.453, 6.896], [-4.607, -2.138, 6.901], [-3.066, -1.081, 6.904], [-4.619, -6.525, 6.925], [-6.171, -1.109, 6.922], [-3.069, -5.462, 6.915], [-4.613, 2.182, 6.947], [-6.171, 3.256, 6.94], [-1.548, -2.183, 6.96], [-7.699, -2.223, 7.005], [-6.166, 0.064, 8.383], [-4.618, -3.2, 8.386], [-3.109, -4.3, 8.374], [-6.09, -4.33, 8.387], [-4.581, 1.068, 8.442], [-2.988, -0.021, 8.472], [-0.103, 0.016, 8.496], [-4.634, -7.508, 8.497], [-1.556, -3.245, 8.538], [-7.698, -3.351, 8.557], [-1.241, -1.828, 10.216], [-4.772, -6.32, 10.254], [-7.659, -0.42, 10.327], [-7.585, -4.436, 10.406], [-4.567, -3.446, 10.363], [-4.753, 0.9, 10.42], [-2.504, 0.351, 11.647], [-2.587, -6.82, 11.69], [-5.576, -1.227, 11.683], [-2.536, -3.196, 12.045], [-5.636, 2.62, 12.101], [-5.682, -4.768, 12.204], [-4.338, 0.228, 13.488], [-1.697, -1.166, 13.511], [-7.453, -1.191, 13.523], [-4.419, -6.984, 13.524], [-7.873, -4.062, 13.545], [-4.725, -2.69, 13.559], [-3.542, 2.321, 14.901], [-6.584, 0.881, 14.861], [-3.515, -4.914, 14.878], [-0.466, 0.164, 15.335], [-3.518, -1.304, 15.333], [-6.602, -2.74, 15.338], [-4.755, -6.267, 16.689], [-4.762, 0.979, 16.704], [-7.816, -0.462, 16.685], [-1.3, -1.932, 16.701], [-4.382, -3.377, 16.709], [-7.465, -4.82, 16.712], [-2.538, 0.363, 18.075], [-5.612, -1.093, 18.08], [-2.538, -6.896, 18.071], [-5.613, 2.541, 18.512], [-2.533, -3.268, 18.499], [-5.614, -4.725, 18.505], [-4.395, -7.0, 19.885], [-4.373, 0.26, 19.884], [-7.463, -1.21, 19.875], [-1.675, -1.185, 19.89], [-4.757, -2.659, 19.884], [-7.815, -4.092, 19.883], [-3.511, 2.316, 21.279], [-6.621, 0.881, 21.221], [-3.519, -4.904, 21.238], [-0.41, 0.153, 21.688], [-3.525, -1.333, 21.674], [-6.59, -2.768, 21.694]]}}, {"contact_face": "(001)", "contact_strains_percent": [2.8, -3.3], "area_angstrom2": 67.0, "formula": "C75Se27Si75Ti27", "electron_barrier_eV": 0.33, "hole_barrier_eV": 1.89, "interface_energy_J_per_m2": 2.63, "k_mesh": [4, 4, 1], "largest_force_eV_per_angstrom": 0.127, "relaxation_settled": true, "thickest_mixed_layer_angstrom": 0.0, "contact_atoms": 54, "contact_atoms_over_3.6_angstrom_from_the_semiconductors": 39, "structure_from_the_learned_potential": {"lattice_angstrom": [[-6.157, 4.354, 0.0], [-3.079, -8.707, 0.0], [-0.315, -0.253, 38.554]], "species": ["Se", "Se", "Se", "Se", "Se", "Se", "Se", "Se", "Ti", "Se", "Ti", "Ti", "Ti", "C", "Si", "C", "C", "C", "Si", "C", "Si", "Si", "Si", "C", "Si", "C", "Si", "Si", "Si", "Si", "C", "C", "C", "C", "Si", "C", "C", "C", "C", "Si", "Si", "Si", "Si", "Si", "C", "Si", "C", "Si", "C", "Si", "C", "Si", "C", "Si", "C", "Si", "C", "Si", "C", "Si", "C", "Si", "C", "Si", "C", "Si", "C", "Si", "C", "Si", "C", "Si", "C", "Si", "C", "Si", "C", "Si", "C", "Si", "C", "Si", "C", "Si", "C", "Si", "C", "Si", "C", "Si", "C", "Si", "C", "Si", "C", "Si", "C", "Si", "C", "Si", "C", "Si", "C", "Si", "C", "Si", "C", "Si", "C", "Si", "C", "Si", "C", "Si", "C", "Si", "C", "Si", "C", "Si", "C", "Si", "C", "Si", "Si", "Si", "Si", "C", "Si", "C", "C", "C", "C", "Si", "C", "C", "Si", "Si", "C", "Si", "C", "C", "Si", "C", "C", "Si", "Si", "Si", "C", "Si", "Si", "C", "C", "Si", "C", "Si", "Si", "Si", "C", "C", "C", "Si", "C", "Ti", "Ti", "Ti", "Ti", "Ti", "Se", "Se", "Se", "Se", "Se", "Se", "Ti", "Ti", "Ti", "Ti", "Ti", "Ti", "Se", "Se", "Se", "Se", "Se", "Se", "Ti", "Ti", "Ti", "Ti", "Ti", "Ti", "Se", "Se", "Se", "Se", "Se", "Se", "Ti", "Ti", "Ti", "Ti", "Ti", "Ti"], "cartesian_positions_angstrom": [[-5.009, 1.082, -15.332], [-2.084, -4.58, -14.983], [-5.112, -6.02, -14.777], [-6.564, 1.696, -12.954], [-5.299, -2.153, -13.743], [-8.538, -3.496, -13.69], [-2.448, -0.442, -13.872], [-2.939, -5.371, -11.946], [-1.528, 1.273, -12.143], [-6.408, -5.538, -11.734], [-6.975, -2.384, -11.788], [-4.57, 0.033, -12.394], [-6.129, 2.218, -10.708], [-4.657, -3.249, -9.984], [-3.09, -4.194, -9.99], [-1.473, -3.285, -9.957], [-4.707, 0.931, -10.036], [-7.624, -3.198, -9.966], [-6.133, -4.24, -9.81], [-4.652, -7.527, -10.028], [-9.221, -4.128, -10.013], [-6.224, -0.25, -10.047], [-3.074, 0.042, -10.08], [-3.07, -5.41, -8.49], [-4.606, -6.5, -8.501], [-6.172, -5.472, -8.433], [-4.595, 2.126, -8.475], [-1.56, -2.184, -8.449], [-4.621, -2.179, -8.487], [-7.696, -2.15, -8.44], [-6.15, 3.247, -8.548], [-3.074, -1.09, -8.524], [-6.158, -1.12, -8.4], [-4.606, -7.622, -6.961], [-3.086, -4.342, -6.921], [-4.617, -3.258, -6.916], [-1.539, -3.26, -6.913], [-4.616, 1.075, -6.936], [-7.707, -3.274, -6.924], [-6.157, -4.348, -6.898], [-3.073, -8.72, -6.952], [-3.069, -0.006, -6.958], [-6.161, 0.001, -6.912], [-4.615, -2.173, -5.386], [-6.152, -5.452, -5.384], [-4.612, 2.172, -5.388], [-6.158, -1.092, -5.383], [-1.542, -2.175, -5.381], [-3.075, -5.442, -5.393], [-4.607, -6.539, -5.394], [-3.076, -1.081, -5.403], [-7.698, -2.179, -5.383], [-6.153, 3.257, -5.403], [-3.079, 0.0, -3.848], [-4.618, -3.265, -3.848], [-6.157, -4.354, -3.848], [-4.618, 1.088, -3.848], [0.0, 0.0, -3.848], [-1.539, -3.265, -3.848], [-3.079, -4.354, -3.848], [-1.539, 1.088, -3.848], [-6.157, 0.0, -3.848], [-7.696, -3.265, -3.848], [-4.618, -6.531, -2.309], [-3.079, -1.088, -2.309], [-4.618, -2.177, -2.309], [-6.157, -5.442, -2.309], [-7.696, -2.177, -2.309], [-6.157, 3.265, -2.309], [-1.539, -2.177, -2.309], [-3.079, -5.442, -2.309], [-4.618, 2.177, -2.309], [-6.157, -1.088, -2.309], [-3.079, -4.354, -0.77], [-1.539, 1.088, -0.77], [-3.079, 0.0, -0.77], [-4.618, -3.265, -0.77], [-6.157, 0.0, -0.77], [-7.696, -3.265, -0.77], [0.0, 0.0, -0.77], [-1.539, -3.265, -0.77], [-6.157, -4.354, -0.77], [-4.618, 1.088, -0.77], [-1.539, -2.177, 0.77], [-3.079, -5.442, 0.77], [-4.618, -6.531, 0.77], [-3.079, -1.088, 0.77], [-4.618, 2.177, 0.77], [-6.157, -1.088, 0.77], [-7.696, -2.177, 0.77], [-6.157, 3.265, 0.77], [-4.618, -2.177, 0.77], [-6.157, -5.442, 0.77], [0.0, 0.0, 2.309], [-1.539, -3.265, 2.309], [-3.079, -4.354, 2.309], [-1.539, 1.088, 2.309], [-6.157, -4.354, 2.309], [-4.618, 1.088, 2.309], [-6.157, 0.0, 2.309], [-7.696, -3.265, 2.309], [-3.079, 0.0, 2.309], [-4.618, -3.265, 2.309], [-7.696, -2.177, 3.848], [-6.157, 3.265, 3.848], [-1.539, -2.177, 3.848], [-3.079, -5.442, 3.848], [-4.618, -2.177, 3.848], [-6.157, -5.442, 3.848], [-4.618, 2.177, 3.848], [-6.157, -1.088, 3.848], [-4.618, -6.531, 3.848], [-3.079, -1.088, 3.848], [-6.16, 0.002, 5.383], [-7.694, -3.269, 5.39], [0.0, 0.001, 5.391], [-1.544, -3.262, 5.391], [-3.083, 0.001, 5.388], [-4.614, -3.268, 5.392], [-6.155, -4.354, 5.385], [-4.621, 1.092, 5.4], [-3.078, -4.359, 5.384], [-1.541, 1.085, 5.391], [-1.538, -2.173, 6.924], [-7.698, -2.185, 6.923], [-4.616, -6.539, 6.928], [-4.622, -2.181, 6.929], [-3.077, -5.45, 6.921], [-4.621, 2.182, 6.939], [-6.158, -1.091, 6.921], [-6.153, -5.448, 6.935], [-3.084, -1.09, 6.936], [-6.161, 3.271, 6.95], [-3.071, -4.359, 8.446], [-1.533, -3.264, 8.463], [-7.703, -3.296, 8.462], [-6.15, -0.006, 8.454], [-6.163, -4.362, 8.461], [-4.615, -3.285, 8.478], [-3.086, 0.005, 8.47], [-4.629, -7.615, 8.488], [-4.62, 1.099, 8.494], [-3.09, -8.709, 8.5], [-3.059, -5.488, 9.938], [-6.152, -1.161, 9.94], [-1.537, -2.152, 9.984], [-7.689, -2.209, 9.98], [-4.631, -6.514, 10.029], [-3.085, -1.104, 10.024], [-4.591, -2.218, 10.029], [-4.642, 2.165, 10.068], [-6.179, -5.435, 10.071], [-6.157, 3.285, 10.11], [-6.11, -4.119, 11.395], [-1.532, -3.209, 11.495], [-6.293, -0.179, 11.506], [-3.157, 0.065, 11.51], [-2.916, -4.54, 11.532], [-4.678, -7.538, 11.539], [-4.774, 1.009, 11.553], [-4.476, -3.366, 11.615], [-3.057, -8.512, 11.607], [-7.639, -3.153, 11.618], [-6.166, 2.216, 12.624], [-3.075, -2.288, 12.778], [-7.784, -1.727, 13.374], [-1.721, 0.841, 13.556], [-4.773, -0.166, 13.595], [-3.954, -5.566, 14.333], [-3.94, 2.068, 14.344], [-7.174, 0.567, 14.42], [-6.934, -3.442, 15.169], [-3.918, -2.062, 15.232], [-0.762, -0.658, 15.347], [-6.237, -1.158, 16.046], [-3.194, 0.254, 16.053], [-3.07, -7.062, 16.071], [-4.568, 3.206, 16.669], [-1.669, -2.658, 16.738], [-4.7, -4.145, 16.613], [-5.353, -6.458, 17.438], [-5.412, 0.89, 17.408], [-2.32, -5.004, 17.444], [-8.638, -3.909, 18.437], [-2.511, -0.977, 18.431], [-5.572, -2.459, 18.377], [-6.276, -4.783, 19.142], [-6.289, 2.481, 19.192], [-3.201, -3.324, 19.156], [-1.641, 1.02, 19.856], [-4.761, -0.431, 19.742], [-7.809, -1.903, 19.862], [-3.996, 1.866, 20.463], [-7.121, 0.427, 20.492], [-4.047, -5.33, 20.559], [-6.989, -3.587, 21.609], [-0.745, -0.62, 21.584], [-3.879, -1.988, 21.558], [-3.157, -6.952, 22.35], [-3.011, 0.389, 22.267], [-6.42, -1.23, 22.326], [-4.818, 2.678, 24.705], [-1.651, -2.468, 23.183], [-4.687, -3.956, 22.931]]}, "structure_relaxed_in_r2scan": {"lattice_angstrom": [[-6.157, 4.354, 0.0], [-3.079, -8.707, 0.0], [-0.379, -0.081, 38.558]], "species": ["Se", "Se", "Se", "Se", "Se", "Se", "Se", "Se", "Ti", "Se", "Ti", "Ti", "Ti", "C", "Si", "C", "C", "C", "Si", "C", "Si", "Si", "Si", "C", "Si", "C", "Si", "Si", "Si", "Si", "C", "C", "C", "C", "Si", "C", "C", "C", "C", "Si", "Si", "Si", "Si", "Si", "C", "Si", "C", "Si", "C", "Si", "C", "Si", "C", "Si", "C", "Si", "C", "Si", "C", "Si", "C", "Si", "C", "Si", "C", "Si", "C", "Si", "C", "Si", "C", "Si", "C", "Si", "C", "Si", "C", "Si", "C", "Si", "C", "Si", "C", "Si", "C", "Si", "C", "Si", "C", "Si", "C", "Si", "C", "Si", "C", "Si", "C", "Si", "C", "Si", "C", "Si", "C", "Si", "C", "Si", "C", "Si", "C", "Si", "C", "Si", "C", "Si", "C", "Si", "C", "Si", "C", "Si", "C", "Si", "C", "Si", "Si", "Si", "Si", "C", "Si", "C", "C", "C", "C", "Si", "C", "C", "Si", "Si", "C", "Si", "C", "C", "Si", "C", "C", "Si", "Si", "Si", "C", "Si", "Si", "C", "C", "Si", "C", "Si", "Si", "Si", "C", "C", "C", "Si", "C", "Ti", "Ti", "Ti", "Ti", "Ti", "Se", "Se", "Se", "Se", "Se", "Se", "Ti", "Ti", "Ti", "Ti", "Ti", "Ti", "Se", "Se", "Se", "Se", "Se", "Se", "Ti", "Ti", "Ti", "Ti", "Ti", "Ti", "Se", "Se", "Se", "Se", "Se", "Se", "Ti", "Ti", "Ti", "Ti", "Ti", "Ti"], "cartesian_positions_angstrom": [[-4.964, 0.946, -15.196], [-2.06, -4.6, -15.026], [-5.1, -6.04, -14.782], [-6.578, 1.649, -12.868], [-5.219, -2.231, -13.711], [-8.51, -3.553, -13.654], [-2.399, -0.478, -13.808], [-2.846, -5.373, -11.959], [-1.561, 1.353, -12.196], [-6.267, -5.373, -11.766], [-6.878, -2.402, -11.762], [-4.541, 0.065, -12.348], [-6.149, 2.221, -10.628], [-4.673, -3.24, -9.979], [-3.103, -4.202, -10.006], [-1.496, -3.288, -9.941], [-4.698, 0.951, -10.066], [-7.628, -3.202, -9.954], [-6.145, -4.249, -9.792], [-4.655, -7.532, -10.042], [-9.227, -4.118, -10.055], [-6.239, -0.261, -10.053], [-3.067, 0.044, -10.075], [-3.082, -5.402, -8.495], [-4.609, -6.502, -8.509], [-6.171, -5.477, -8.419], [-4.588, 2.124, -8.481], [-1.569, -2.19, -8.444], [-4.624, -2.176, -8.484], [-7.705, -2.144, -8.445], [-6.146, 3.253, -8.56], [-3.077, -1.089, -8.51], [-6.159, -1.115, -8.393], [-4.611, -7.623, -6.964], [-3.085, -4.349, -6.929], [-4.614, -3.26, -6.914], [-1.539, -3.257, -6.902], [-4.623, 1.078, -6.935], [-7.705, -3.272, -6.923], [-6.157, -4.352, -6.897], [-3.075, -8.709, -6.964], [-3.072, -0.003, -6.958], [-6.163, -0.001, -6.913], [-4.619, -2.174, -5.387], [-6.153, -5.451, -5.378], [-4.617, 2.177, -5.392], [-6.161, -1.09, -5.377], [-1.541, -2.171, -5.38], [-3.078, -5.444, -5.389], [-4.61, -6.542, -5.402], [-3.079, -1.081, -5.398], [-7.702, -2.18, -5.386], [-6.156, 3.265, -5.408], [-3.079, 0.0, -3.848], [-4.618, -3.265, -3.848], [-6.157, -4.354, -3.848], [-4.618, 1.088, -3.848], [0.0, 0.0, -3.848], [-1.539, -3.265, -3.848], [-3.079, -4.354, -3.848], [-1.539, 1.088, -3.848], [-6.157, 0.0, -3.848], [-7.696, -3.265, -3.848], [-4.618, -6.531, -2.309], [-3.079, -1.088, -2.309], [-4.618, -2.177, -2.309], [-6.157, -5.442, -2.309], [-7.696, -2.177, -2.309], [-6.157, 3.265, -2.309], [-1.539, -2.177, -2.309], [-3.079, -5.442, -2.309], [-4.618, 2.177, -2.309], [-6.157, -1.088, -2.309], [-3.079, -4.354, -0.77], [-1.539, 1.088, -0.77], [-3.079, 0.0, -0.77], [-4.618, -3.265, -0.77], [-6.157, 0.0, -0.77], [-7.696, -3.265, -0.77], [0.0, 0.0, -0.77], [-1.539, -3.265, -0.77], [-6.157, -4.354, -0.77], [-4.618, 1.088, -0.77], [-1.539, -2.177, 0.77], [-3.079, -5.442, 0.77], [-4.618, -6.531, 0.77], [-3.079, -1.088, 0.77], [-4.618, 2.177, 0.77], [-6.157, -1.088, 0.77], [-7.696, -2.177, 0.77], [-6.157, 3.265, 0.77], [-4.618, -2.177, 0.77], [-6.157, -5.442, 0.77], [0.0, 0.0, 2.309], [-1.539, -3.265, 2.309], [-3.079, -4.354, 2.309], [-1.539, 1.088, 2.309], [-6.157, -4.354, 2.309], [-4.618, 1.088, 2.309], [-6.157, 0.0, 2.309], [-7.696, -3.265, 2.309], [-3.079, 0.0, 2.309], [-4.618, -3.265, 2.309], [-7.696, -2.177, 3.848], [-6.157, 3.265, 3.848], [-1.539, -2.177, 3.848], [-3.079, -5.442, 3.848], [-4.618, -2.177, 3.848], [-6.157, -5.442, 3.848], [-4.618, 2.177, 3.848], [-6.157, -1.088, 3.848], [-4.618, -6.531, 3.848], [-3.079, -1.088, 3.848], [-6.157, 0.0, 5.386], [-7.694, -3.27, 5.384], [0.002, -0.003, 5.396], [-1.542, -3.266, 5.383], [-3.079, -0.0, 5.391], [-4.62, -3.266, 5.39], [-6.156, -4.358, 5.393], [-4.618, 1.09, 5.393], [-3.08, -4.354, 5.383], [-1.537, 1.085, 5.387], [-1.541, -2.178, 6.923], [-7.695, -2.184, 6.924], [-4.61, -6.54, 6.932], [-4.62, -2.182, 6.936], [-3.073, -5.448, 6.91], [-4.621, 2.177, 6.942], [-6.157, -1.092, 6.917], [-6.152, -5.456, 6.934], [-3.084, -1.09, 6.93], [-6.163, 3.262, 6.942], [-3.069, -4.362, 8.446], [-1.529, -3.265, 8.456], [-7.698, -3.295, 8.451], [-6.148, -0.009, 8.46], [-6.161, -4.362, 8.464], [-4.613, -3.286, 8.474], [-3.09, 0.01, 8.467], [-4.629, -7.616, 8.482], [-4.622, 1.102, 8.492], [-3.086, -8.705, 8.488], [-3.062, -5.491, 9.932], [-6.16, -1.154, 9.941], [-1.547, -2.144, 9.978], [-7.689, -2.219, 9.988], [-4.632, -6.515, 10.033], [-3.091, -1.093, 9.993], [-4.594, -2.215, 10.038], [-4.638, 2.152, 10.08], [-6.178, -5.433, 10.062], [-6.154, 3.28, 10.064], [-6.125, -4.145, 11.423], [-1.55, -3.183, 11.487], [-6.319, -0.209, 11.532], [-3.131, -0.008, 11.555], [-2.882, -4.546, 11.525], [-4.68, -7.564, 11.528], [-4.761, 0.991, 11.574], [-4.493, -3.364, 11.599], [-3.074, -8.543, 11.592], [-7.656, -3.177, 11.618], [-6.22, 2.182, 12.581], [-3.176, -2.45, 12.916], [-7.813, -1.67, 13.378], [-1.739, 0.965, 13.57], [-4.749, -0.103, 13.557], [-3.974, -5.429, 14.344], [-3.96, 2.125, 14.39], [-7.166, 0.641, 14.441], [-6.952, -3.373, 15.208], [-3.943, -1.93, 15.298], [-0.796, -0.54, 15.354], [-6.28, -1.09, 16.063], [-3.196, 0.371, 16.099], [-3.075, -6.953, 16.066], [-4.631, 3.304, 16.717], [-1.657, -2.535, 16.767], [-4.738, -4.021, 16.682], [-5.374, -6.349, 17.467], [-5.428, 0.959, 17.449], [-2.354, -4.876, 17.452], [-8.661, -3.8, 18.471], [-2.51, -0.883, 18.474], [-5.595, -2.346, 18.43], [-6.298, -4.686, 19.178], [-6.278, 2.571, 19.212], [-3.227, -3.23, 19.182], [-1.637, 1.118, 19.886], [-4.767, -0.309, 19.795], [-7.838, -1.789, 19.872], [-3.994, 1.974, 20.517], [-7.128, 0.53, 20.517], [-4.071, -5.225, 20.582], [-7.028, -3.463, 21.624], [-0.768, -0.524, 21.632], [-3.92, -1.858, 21.596], [-3.221, -6.861, 22.401], [-3.033, 0.495, 22.332], [-6.407, -1.124, 22.339], [-4.805, 2.739, 24.81], [-1.582, -2.335, 23.303], [-4.707, -3.829, 22.948]]}}], "notes_on_the_results": {"notes": ["the search could add or remove atoms at the chemical potentials given, as if from a reservoir, and the interface energy includes what that gained; had the two crystals been their only source, with pure elements left over, the same cells would give 2.84 J/m², or less if those elements reacted in turn"]}, "run_times": ["structure search with the learned potential PET-MAD, 2 runs (184 to 204 atoms): 767 to 1,068 s each on 16 vCPUs (AMD EPYC).", "r²SCAN relaxation in our DFT code, 2 runs (184 to 204 atoms): 258 to 383 s each on 16 vCPUs (AMD EPYC).", "r²SCAN single point in our DFT code (184 atoms): 1,131 s on 16 vCPUs (AMD EPYC).", "r²SCAN single point in our DFT code (204 atoms): 351 s on 16 vCPUs (AMD EPYC)."]}